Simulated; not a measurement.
{"step": "Al(C2H5)(acac)* → Al(acac)* + C2H5*", "abbreviations": {"acac": "acetylacetonate, C5H7O2"}, "face": "θ-CuAl₂(101)", "about": "Part of a network of reactions for the thermal atomic layer deposition of CuAl2 on itself. The slab was cut from the crystal at rev-vdW-DF2's lattice (a = 6.044, c = 4.870 Å), and is 6.3 Å thick, with its lowest 42% of atoms held and Al and Cu outermost. In rev-vdW-DF2 its surface energy is 20% above that of the lowest face that was tried, (001), at chemical potentials midway between those of the film's equilibria with its two neighbouring solids. In rev-vdW-DF2's tests of this slab with Cl, CO and an adatom, a finer k-mesh than the energies' moved an energy of adsorption by up to 0.03 eV (2.5%), a wider cell (where the site was the same) by 0.01 eV (1.1%), and more held layers by 0.11 eV (10.4%), where the percentages are of those energies' mean size. By rev-vdW-DF2's static energies this ending would take up more Al even at the film's Al-poor limit, so a lone fragment here binds to a face that would probably be partly covered. The film is taken to be this form of the crystal, though it may grow in another, or be amorphous.", "method": "Plane-wave PAW DFT in our DFT code. rev-vdW-DF2 made the structures and vibrations, from starts that learned potentials proposed, and r²SCAN+rVV10, optB88-vdW and RPBE are single points on those structures. optB88-vdW is close kin to rev-vdW-DF2, so their agreement shows little, and RPBE has no dispersion, so it binds large fragments too weakly. A star marks what is adsorbed. Each fragment is alone in its cell on a clean face, where a film that grows is crowded and rough. Energies are electronic, with no zero-point energy unless they say so. The slab is Al64Cu32, with its lowest 40 atoms held, in a cell of 1.88 nm² by 25 Å, with a dipole correction. Its k-mesh is 2×2 shifted for structures and 2×2 shifted for energies, which are extrapolated from a Gaussian smearing of 0.2 eV. Each energy had a search for lower electronic states. rev-vdW-DF2's also tested for a magnet, and the other methods have spin only where it found one. Wavenumbers are with the slab held still, so by the reduced mass the stretch of a bond to one of its atoms is too low, by up to about half where that atom is much the lighter. Reactants and products are each at their lowest found, and apart, from runs that aren't among those timed here. Atoms count as bonded within 1.22 times the sum of their covalent radii plus 0.1 Å, and hollows of different stacking aren't told apart.", "search": "The learned potential PET-MAD began 18 scans and 40 guesses with the bonds half made, and refined the lowest, which it also tried at 24 other places. Another learned potential climbed from 32 copies of the lowest tops. DFT tried 4 of the lowest paths, and a lower one may exist. Moves between sites and conformers are taken to be faster than the step. One calculator jumped between all these structures, which is the likely cause of any warning on its trajectory's energy.", "known_errors": ["Against 15 barriers of small molecules on Ru, Rh, Ir and NiAl, derived from measurements (three are those of functionals that match molecular beams, one of them RPBE), the mean absolute error was 0.41 eV (46% of the mean size) in rev-vdW-DF2, 0.50 (55%) in r²SCAN+rVV10, 0.35 (39%) in optB88-vdW and 0.16 (18%) in RPBE. On average rev-vdW-DF2 put the 7 from the gas 0.56 eV (77%) too low, the 5 splittings on the surface 0.29 eV (31%) too low and the 3 recombinations 0.28 eV (22%) too high. In rev-vdW-DF2, 29 differences between them of over 0.2 eV (0.87 on average) were 58% off, and 86% had the right sign. So rev-vdW-DF2 missed our pass mark (0.2 eV and 25%, with differences under 50% off and 85% right in sign). RPBE met it. Trends between faces are barely tested. No measured case had a halogen, a precursor or a large ligand, or was on Mo or a silicide.", "In all 26 whole reactions that were checked against tabulated enthalpies (of metal halides, carbonyls and RuO₄), all four methods put the way from the gaseous precursor to the film too far uphill, by a mean 1.6 to 1.9 eV a molecule (47% to 57% of the mean size). Their spread doesn't show this error, and how it's shared among the steps is unknown.", "A random 162 steps were searched again on PET-MAD alone, about three times as hard and from another seed. In rev-vdW-DF2 its top was over 0.1 eV lower (about 14% of a typical barrier) in 24, and that much higher in 11. Only 10 of the lower ones were converged saddles that lead to the products, and those were at most 0.5 eV lower.", "As a test of the program alone, VASP made r²SCAN+rVV10 single points on the same structures for 1099 steps of smaller fragments without spin. Its barriers differed from our DFT code's by a mean 0.004 eV (0.6% of their mean size), and by at most 0.03."], "outcome": "The top is a saddle that was converged on DFT's forces, with a negative curvature along its mode. DFT relaxations from its two sides gave the structures before and after it. Those could stop at 0.05 eV/Å, so either may be a shelf and no true minimum.", "top_above_the_reactants_eV": {"rev-vdW-DF2": 0.91, "r²SCAN+rVV10": 0.79, "optB88-vdW": 0.97, "RPBE": 0.9, "range": "0.18 eV, 20% of their mean size (0.18 eV without RPBE)"}, "reaction_energy_eV": {"rev-vdW-DF2": 0.69, "r²SCAN+rVV10": 0.52, "optB88-vdW": 0.83, "RPBE": 0.56, "range": "0.31 eV, 48% of their mean size (0.31 eV without RPBE)", "signs": "agree"}, "rates": {"about": "By transition-state theory, at kT/h over the highest in free energy of the top and the two sides, with no tunnelling, diffusion or count of equivalent paths. Where two fragments meet, a constant is per site, and is to be multiplied by both coverages. The adsorbate's atoms vibrate harmonically on a rigid slab, with imaginary modes and those under 50 cm⁻¹ raised to that, which understates the entropy of what is loosely bound.", "°C": [200, 300, 400], "forward": {"rev-vdW-DF2_zero_point_change_to_the_top_eV": -0.04, "rev-vdW-DF2_prefactor_over_the_top_at_300_°C_per_s": "6.2e+12", "log10_rate_constant_per_s": {"rev-vdW-DF2": [3.5, 5.1, 6.3], "r²SCAN+rVV10": [4.8, 6.2, 7.2], "optB88-vdW": [2.9, 4.6, 5.9], "RPBE": [3.6, 5.2, 6.4], "range": [1.9, 1.6, 1.3], "range_without_RPBE": [1.9, 1.6, 1.3]}}, "backward": {"rev-vdW-DF2_zero_point_change_to_the_top_eV": 0.0, "rev-vdW-DF2_prefactor_over_the_top_at_300_°C_per_s": "9.8e+11", "log10_rate_constant_per_s": {"rev-vdW-DF2": [9.7, 10.1, 10.4], "r²SCAN+rVV10": [9.1, 9.6, 10.0], "optB88-vdW": [10.5, 10.8, 11.0], "RPBE": [8.4, 9.0, 9.5], "range": [2.1, 1.8, 1.5], "range_without_RPBE": [1.4, 1.2, 1.0]}}}, "in_rev-vdW-DF2": {"apart": {"Al(C2H5)(acac)*": "Al to 2 Al and 1 Cu; C to 1 Al; O to 1 Al (×2)", "Al(acac)*": "Al to 2 Al and 1 Cu; C to 1 Al and 1 Cu; O to 1 Al", "C2H5*": "C to 1 Al"}, "along_the_path": {"before": {"eV_against_the_top_on_the_structures_mesh": -0.9, "parting_Al1–C2_Å": 1.96, "bonded": "Al to 2 Al and 1 Cu; O to 1 Al (×2); C to 1 Al"}, "top": {"eV_against_the_top_on_the_structures_mesh": 0.0, "parting_Al1–C2_Å": 2.54, "bonded": "Al to 2 Al and 1 Cu; C to 1 Al (×2); O to 1 Al"}, "after": {"eV_against_the_top_on_the_structures_mesh": -0.23, "parting_Al1–C2_Å": 4.07, "bonded": "Al to 2 Al and 1 Cu; C to 1 Al (×2); O to 1 Al"}}, "at_the_top": {"bonds_to_the_slab_Å": {"Al1–Cu(s)": [2.29], "Al1–Al(s)": [2.81, 2.88], "C2–Al(s)": [2.08], "C17–Al(s)": [2.1], "O22–Al(s)": [1.91]}, "own_bonds_Å": {"Al1–C2": 2.54, "C2–C5": 1.54, "C9–C13": 1.5, "Al1–O14": 1.74, "C13–O14": 1.37, "C13–C15": 1.36, "C15–C17": 1.5, "C17–C18": 1.53, "Al1–O22": 1.82, "C17–O22": 1.5}, "bader_charge_e": -1.0, "bader_charges_e": {"Al1": 2.16, "C2": -0.71, "C5": 0.02, "C9": 0.04, "C13": 0.5, "O14": -1.34, "C15": -0.09, "C17": -0.15, "C18": 0.02, "O22": -1.44}, "work_function_eV": {"clean": 4.58, "with_it": 4.27}, "d_band_centre_of_the_bonded_atoms_when_clean_eV": -3.3, "largest_move_of_a_slab_atom_Å": 0.34, "wavenumbers_cm-1": "80i 54 56 70 80 109 134 148 170 179 187 195 208 219 227 258 312 335 407 413 445 487 547 566 590 696 723 755 783 847 877 932 934 966 980 1009 1019 1057 1143 1162 1169 1173 1305 1344 1361 1368 1411 1411 1415 1422 1430 1435 1444 1578 2755 2887 2915 2919 2934 2952 2973 2986 2989 2993 3036 3054", "structure_Å": "Al1 0.00 0.00 1.67; C2 0.98 -2.30 2.07; H3 0.63 -3.35 2.19; H4 0.26 -1.78 2.75; C5 2.40 -2.13 2.63; H6 2.45 -2.36 3.70; H7 2.77 -1.10 2.50; H8 3.12 -2.79 2.11; C9 -0.63 2.94 4.02; H10 -1.42 3.71 4.04; H11 0.29 3.38 3.59; H12 -0.39 2.65 5.06; C13 -1.04 1.74 3.24; O14 -0.09 0.75 3.24; C15 -2.22 1.66 2.57; H16 -2.89 2.52 2.68; C17 -2.80 0.53 1.78; C18 -3.81 -0.26 2.60; H19 -3.33 -0.69 3.50; H20 -4.63 0.40 2.94; H21 -4.26 -1.08 2.02; O22 -1.74 -0.42 1.32; Al(s) -1.62 -1.07 -0.47; Cu(s) 0.84 0.37 -0.43; Al(s) 0.97 -2.05 0.01; Al(s) -3.64 1.31 0.02"}}, "notes": ["Whatever has over nine atoms other than H is in a wider cell than the rest. Each energy is taken against its own cell's clean slab."], "run_times": ["a search for a fragment's poses with the learned potential PET-MAD (118 atoms): 1,071 s on 16 vCPUs (AMD EPYC).", "a search for a step's saddles with the learned potential PET-MAD (118 atoms): 1,319 s on 16 vCPUs (AMD EPYC).", "rev-vdW-DF2 search for a saddle and its ends in our DFT code, with the learned potential PET-MAD choosing the steps, 2 runs (118 atoms): 919 to 1,468 s each on 16 vCPUs (AMD EPYC).", "rev-vdW-DF2 relaxation of a slab in our DFT code (96 atoms): 142 s on 16 vCPUs (Intel Xeon).", "rev-vdW-DF2 single point on a slab in our DFT code, with a search for lower electronic states, 3 runs (96 to 118 atoms): 40 to 302 s each on 16 vCPUs (Intel Xeon).", "r²SCAN+rVV10 single point on a slab in our DFT code, with a search for lower electronic states, 2 runs (96 to 118 atoms): 133 to 136 s each on 16 vCPUs (AMD EPYC, Intel Xeon).", "optB88-vdW single point on a slab in our DFT code, with a search for lower electronic states, 2 runs (96 to 118 atoms): 31 to 55 s each on 16 vCPUs (AMD EPYC).", "RPBE single point on a slab in our DFT code, with a search for lower electronic states, 2 runs (96 to 118 atoms): 27 to 99 s each on 16 vCPUs (AMD EPYC, Intel Xeon).", "searches for saddles and their ends with a learned potential, and not DFT (118 atoms): 40 s on one shared H100.", "rev-vdW-DF2 force constants of an adsorbate by finite differences in our DFT code, 4 runs (118 atoms): 740 to 1,796 s each on 16 vCPUs (AMD EPYC, Intel Xeon)."]}